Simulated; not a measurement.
{"formula": "Cm2(CN2)NCl", "space_group": "Cmmm", "property": "relaxed structure and formation energy", "method": {"name": "r²SCAN", "program": "dft", "known_error": "On compounds of Pa to Cm in our tests, with or without rVV10, it missed over 50 measured formation enthalpies by 0.07 to 0.08 eV per atom and 147 volumes by 2.2% on average."}, "notes": ["DFT took every step of the relaxation. No distortion of lower symmetry was looked for, except any that an order of spins or orbitals brings, so the crystal may be unstable against one.", "The values with spin–orbit coupling rest on a further run, with no atom moved and the spins started along c. All the others leave it out. With Pa to Cm we haven't tested the coupling's effect on the formation energy against measurement, and it can differ much between functionals and between programs.", "The hull is built from a list of measured and predicted phases of these elements, in the same method. Most of those were relaxed by a learned potential and then loosely by DFT, which in a few left the potential's cell as it was.", "In our tests the cohesive energies of Th to Cm missed by up to 1 eV per atom.", "The density takes Cm's mass number as 247.", "A label such as Cm1 counts that element's sites, in the structure's order.", "Our list of phases has no other structure of this formula, so none was compared.", "Nearly all the compounds of Cm from which the hull is built are copies of like elements' compounds, so a missing competing phase is likelier than usual.", "Curium has no stable isotope, so this crystal is radioactive.", "Its gap is called direct or indirect in the zone of the magnetic cell, which is twice as large as the crystal's primitive cell and folds its bands.", "The gap in r²SCAN is typically 20 to 30% too narrow, by our tests.", "With spin–orbit coupling a gap in r²SCAN is usually too narrow, so it needn't be nearer the real one than the gap without.", "r²SCAN can choose the wrong magnetic order, or give one to a crystal that really has none."], "values": {"formation_energy_eV_per_atom": -1.453, "energy_above_hull_meV_per_atom": 0, "cohesive_energy_eV_per_atom": 5.86, "band_gap_eV": 1.83, "gap_is_direct": false, "least_direct_gap_eV": 1.87, "density_g_per_cm3": 8.33, "volume_Å3_per_atom": 16.62, "magnetic_order": "antiferromagnetic", "kind_of_order_is_decided_in_this_method": true, "net_moment_μB_per_formula_unit": 0.0, "formation_energy_with_spin_orbit_eV_per_atom": -1.437, "band_gap_with_spin_orbit_eV": 1.73, "dimensions_of_bonding": 3, "is_polar": false, "nearest_neighbours_Å": {"C–N": 1.22, "Cm–N": 2.27, "Cm–Cl": 3.18}, "neighbours": {"Cm1": "4 N (2 at 2.27 and 2 at 2.55 Å, the nearest two 114° apart) and 4 Cl at 3.18 Å", "Cm2": "6 N (2 at 2.29 and 4 at 2.54 Å) and 1 Cl at 3.18 Å", "C": "2 N at 1.22 Å (180° apart)", "N1": "4 Cm (2 at 2.27 and 2 at 2.29 Å)", "N2": "1 C at 1.22 Å and 3 Cm (2 at 2.54 and 1 at 2.55 Å)", "Cl": "5 Cm at 3.18 Å"}, "shortest_distances_of_other_pairs_Å": {"Cm–C": 3.31, "Cm–Cm": 3.56}, "lowest_mixture_of_other_formulas": [{"formula": "Cm2(CN2)3", "space_group": "C2/m", "share_of_atoms": 0.524, "formation_energy_eV_per_atom": -0.823, "structure_is_by_analogy": true}, {"formula": "Cm2NCl3", "space_group": "Pbcn", "share_of_atoms": 0.286, "formation_energy_eV_per_atom": -2.329, "structure_is_by_analogy": true}, {"formula": "CmN", "space_group": "Fm-3m", "share_of_atoms": 0.191, "formation_energy_eV_per_atom": -1.573, "structure_is_by_analogy": true}], "energy_above_that_mixture_meV_per_atom": -57}, "structure": {"cell": {"a": 9.31, "b": 13.173, "c": 3.795}, "sites": [["Cm", "4g", 0.2116, 0, 0], ["Cm", "4j", 0, 0.3647, 0.5], ["C", "4e", 0.25, 0.25, 0], ["N", "4h", 0.3449, 0, 0.5], ["N", "8p", 0.1719, 0.3248, 0], ["Cl", "4j", 0, 0.1235, 0.5]], "relaxed_in": "r²SCAN", "before_relaxation": {"source": "a guess, made by putting other elements into another crystal's structure, with its cell estimated from like compounds, by learned potentials and a fit to DFT's volumes", "space_group": "Cmmm", "cell": {"a": 9.343, "b": 13.194, "c": 3.815}, "sites": [["Cm", "4g", 0.2152, 0, 0], ["Cm", "4j", 0, 0.3655, 0.5], ["C", "4e", 0.25, 0.25, 0], ["N", "4h", 0.3452, 0, 0.5], ["N", "8p", 0.1699, 0.3238, 0], ["Cl", "4j", 0, 0.1211, 0.5]]}}, "notes_on_the_results": {"notes": ["Through its 4 N and 4 Cl, Cm1 shares faces with 3 Cm, edges with 6 Cm, and corners with 4 Cm. Through its 6 N and 1 Cl, Cm2 shares edges with 7 Cm, and corners with 4 Cm. That count leaves out C.", "The formation energy is relative to antiferromagnetic distorted double hcp Cm, graphite, N₂ molecules and Cl₂ molecules.", "The relaxed crystal is itself among the listed phases, one built by analogy with a form of Ce₂CN₃Cl."]}, "run_times": {"relaxation_and_ground_state": ["r²SCAN single point, 15 runs (spin-polarised): from 41 s (28 atoms, 20 k-points, light settings) to 1.8 min (28 atoms, 24 k-points, light settings) on 4 vCPUs (Intel Xeon), summing to 18 min.", "r²SCAN single point, 13 runs (28 atoms, spin-polarised, light settings): from 11 s to 36 s (both of those: 24 k-points) on 16 vCPUs, summing to 4.6 min.", "r²SCAN relaxation, 6 runs (spin-polarised): from 56 s (14 atoms, 40 k-points, 8 steps) to 8.4 min (28 atoms, 96 k-points, 5 steps) on 16 vCPUs (Intel Xeon), summing to 20 min.", "r²SCAN single point with band energies, 3 runs (28 atoms, spin-polarised): from 45 s (16 k-points, bands at 11 k-points) to 2.0 min (96 k-points, bands at 64 k-points) on 16 vCPUs, summing to 4.7 min.", "r²SCAN+SOC single point with band energies, 2 runs (28 atoms, 16 k-points): 6.2 min (bands at 11 k-points) and 48 min (with a search for the band edges over many further k-points) on 16 vCPUs (Intel Xeon).", "Together these used 24 vCPU-hours."]}}